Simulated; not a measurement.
{"formula": "Rb3AcBi2O6", "space_group": "P-3m1", "property": "spin–orbit splittings at the band edges", "method": {"name": "r²SCAN with spin–orbit coupling", "program": "dft", "known_error": "In our tests on 11 semiconductors with no atom heavier than tellurium, r²SCAN's split-off energies were typically 5% under the measured ones (in Carrier and Wei, arXiv:cond-mat/0403409), while its gaps are usually too narrow, and its spin splittings have had only one test against measurement (Sakano et al., arXiv:1205.3005)."}, "notes": ["The bands, and so the gap, were made self-consistent with spin–orbit coupling, with no atom moved.", "The crystal has an inversion, which with time reversal keeps every level twofold, so no band's spins are split."], "structure": {"cell": {"a": 6.485, "c": 7.543}, "sites": [["Rb", "1a", 0, 0, 0], ["Rb", "2d", "1/3", "2/3", 0.3646], ["Bi", "2d", "1/3", "2/3", 0.8345], ["Ac", "1b", 0, 0, 0.5], ["O", "6i", 0.176, 0.824, 0.6978]], "relaxed_in": "r²SCAN", "starting_structure": "a calculated one from the Alexandria database"}, "values": {"r²SCAN_gap_without_the_coupling_eV": 3.34, "r²SCAN_gap_with_the_coupling_eV": 3.31, "valence_top_at": "L", "conduction_bottom_at": "K", "valence_spin_splitting_meV": 0, "valence_spin_splitting_coefficient_α_eV_Å": 0, "conduction_spin_splitting_meV": 0, "conduction_spin_splitting_coefficient_α_eV_Å": 0}, "ground_state": {"method": "r²SCAN", "program": "dft", "energy_above_hull_meV_per_atom": 0, "magnetic_order": "none"}, "notes_on_the_results": {"notes": ["Without the coupling, neither edge is a threefold level that lies clear of the other bands, so no split-off energy is given.", "The remaining notes are on the crystal's structure and ground state.", "Without spin–orbit coupling, a wide gap in r²SCAN of an oxide of Bi is typically within about 10% of the measured edge of absorption."]}, "run_times": {"this_property": ["r²SCAN+SOC single point with band energies (12 atoms, 36 k-points, with a search for the band edges over many further k-points): 2.3 min on 16 vCPUs (Intel Xeon)."]}}